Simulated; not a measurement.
{"formula": "CeN", "space_group": "Fm-3m", "property": "surface energy and work function", "of": {"face": "(1 1 0)", "termination": "CeN, with CeN at 1.80 Å beneath it as cut"}, "method": {"name": "r²SCAN on a slab", "program": "dft", "known_error": "In our r²SCAN tests on four faces of Fe and Ni, work functions were 0.25 to 1.0 eV too low, and Fe's mean surface energy matched measurement; other magnets' are untested."}, "notes": ["The slab was started in the crystal's magnetic order, and no other was tried at the face.", "Its f electrons can settle in other orbitals than the crystal's, which isn't checked directly. In our tests that moved a metal's surface energy by about 0.1 J/m², and made an oxide's far too high.", "The surface stress is rough: in our test on one face of a metal, it went from 0.8 to 1.9 N/m with the mesh and the thickness.", "The moments are sizes, for each element's outermost atoms, however deep those lie. Each is within a sphere whose radius is about 0.4 of its atom's shortest bond, so a change in that bond at the face changes the value by that alone.", "The cut breaks 32.9 Ce–Ce (3.59 Å) and 21.9 Ce–N (2.54 Å) bonds per nm², for the two new faces together.", "The slab is bare and stoichiometric. A learned potential (PET-OMat) chose its cut and starting positions, from which r²SCAN relaxed it. A reconstruction may have been missed, and no other thickness was tried.", "The remaining notes are on the crystal's structure and ground state.", "r²SCAN leaves the 4f electron of trivalent Ce at the Fermi level, which can make an insulator a metal. A partly filled 4f shell has several states in r²SCAN, and a calculation can end in one that is up to 0.1 eV per atom above the lowest.", "r²SCAN can give a metal moments that are too large, or that the real one lacks, and can choose the wrong order."], "caution": "Some of these results are doubtful; see the notes after them.", "values": {"surface_energy_J_per_m2": 1.55, "work_function_eV": 2.39, "tensile_surface_stress_averaged_over_directions_N_per_m": 1.1, "outer_atoms_move_out_from_slab_middle_A": {"Ce": -0.01, "N": -0.41}, "moment_within_spheres_of_topmost_atoms_μB": {"Ce": 0.93}, "their_moment_within_spheres_in_the_crystal_μB": {"Ce": 0.6}}, "structure": {"cell": {"a": 5.08}, "sites": [["Ce", "4a", 0, 0, 0], ["N", "4b", 0.5, 0.5, 0.5]], "relaxed_in": "r²SCAN", "starting_structure": "a measured one from the Crystallography Open Database", "slab": {"atoms": 14, "thickness_A": 12.6, "surface_cell": {"a": 3.59, "b": 5.08, "gamma": 90.0}}}, "ground_state": {"method": "r²SCAN", "program": "dft", "energy_above_hull_meV_per_atom": 0, "magnetic_order": "ferromagnetic", "kind_of_order_is_decided_in_this_method": false}, "notes_on_the_results": {"notes": ["Those differ slightly, which adds to the error of any difference between the runs, and can by itself fail a check.", "Another cut of this face gives 1.32 J/m².", "The remaining notes are on the crystal's structure and ground state.", "The magnetic order is undecided, since the lowest states are too close to rank with confidence."]}, "run_times": {"this_property": ["The learned potential PET-OMat, first guess at the structure, which DFT may not use (2 atoms): 11 s on 4 vCPUs (AMD EPYC).", "The learned potential PET-OMat, screening and relaxations of candidate slabs, 3 runs (at most 96 atoms): from 17 s (1 face) to 34 s (7 faces) on 16 vCPUs (AMD EPYC), summing to 68 s.", "r²SCAN relaxation in a fixed cell (12 atoms, 121 k-points, spin-polarised, cell with vacuum, 4 steps): 34 s on 4 vCPUs (Intel Xeon 6975P-C).", "r²SCAN relaxation in a fixed cell, 5 runs (spin-polarised, cell with vacuum): from 42 s (10 atoms, 121 k-points, 5 steps) to 3.2 min (28 atoms, 48 k-points, 6 steps) on 16 vCPUs (Intel Xeon), summing to 10 min.", "r²SCAN single point (12 atoms, 256 k-points, spin-polarised, cell with vacuum): 6.2 min on 4 vCPUs (Intel Xeon Platinum 8488C).", "r²SCAN single point, 4 runs (spin-polarised): from 53 s (2 atoms, 6,656 k-points) to 3.7 min (4 atoms, 3,256 k-points) on 4 vCPUs (Intel Xeon), summing to 8.6 min.", "r²SCAN single point, 6 runs (spin-polarised): from 40 s (10 atoms, 256 k-points, cell with vacuum) to 5.3 min (20 atoms, 144 k-points, cell with vacuum) on 16 vCPUs (Intel Xeon), summing to 13 min.", "Together these used 7.4 vCPU-hours.", "These runs were for 6 cuts of its faces together."]}}